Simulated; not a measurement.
{"formula": "Nd2CuO4", "space_group": "I4/mmm", "property": "relaxed structure and ground state", "method": {"name": "LDA", "program": "our DFT code", "in_general": "The crystal is relaxed with density functional theory in our DFT code, a plane-wave PAW code, using LDA, the local density approximation, with spin. DFT starts from a learned potential's guess (PET-MAD or PET-OMat) where that lies near the starting structure, and from the starting structure too where the guess goes far. A few collinear magnetic orders are tried wherever a moment survives, and the relaxation keeps the starting symmetry unless such an order lowers it. All this is at 0 K, for perfectly ordered crystals, without zero-point energy, spin–orbit coupling, a Hubbard U or long-range dispersion forces.", "caveats": ["Holding 4f in the core can leave false steps in formation energy against La and Lu, which keep it in the valence. We haven't measured them in LDA. A frozen 4f shell overstates the lanthanides' contraction. In our r²SCAN tests against measured cells, insulators' volumes were typically 2% too large with Pr or Nd and 1 to 2% too small with Dy to Tm, against 0.5% too large with Y, La or Lu.", "Its PAW files were made for PBE, and in tests two programs' LDA formation energies typically differed by 0.01 eV per atom, and by 0.02 in oxides.", "Our PAW files hold the 4f electrons of Nd in the core, as those of a trivalent ion, so its 4f moments and levels are left out unless a method treats that shell by name."]}, "notes": ["Nd is calculated as trivalent, with its 4f electrons held in the core, so their moment and levels are left out. Its PAW file is pslibrary's, regenerated by Quantum ESPRESSO 7.5's atomic code with an added f projector that was set by agreement with VASP.", "Holding 4f in the core can leave false steps in formation energy against La and Lu, which keep it in the valence. We haven't measured them in LDA. A frozen 4f shell overstates the lanthanides' contraction. In our r²SCAN tests against measured cells, insulators' volumes were typically 2% too large with Pr or Nd and 1 to 2% too small with Dy to Tm, against 0.5% too large with Y, La or Lu."], "structure": {"cell": {"a": 3.882, "c": 12.095}, "sites": [["Nd", "4e", 0, 0, 0.3516], ["Cu", "2a", 0, 0, 0], ["O", "4c", 0, 0.5, 0], ["O", "4d", 0, 0.5, 0.25]], "relaxed_in": "LDA", "starting_structure": "a measured one from the Crystallography Open Database", "before_relaxation": {"space_group": "I4/mmm", "cell": {"a": 3.949, "c": 12.187}, "sites": [["Nd", "4e", 0, 0, 0.3511], ["Cu", "2a", 0, 0, 0], ["O", "4c", 0, 0.5, 0], ["O", "4d", 0, 0.5, 0.25]]}}, "values": {"volume_Å3_per_atom": 13.02, "density_g_per_cm3": 7.58, "formation_energy_eV_per_atom": -2.861, "band_gap_eV": 0.0, "magnetic_order_without_4f_moments": "none"}, "measured": ["Measured at 293 K: a = 3.949 Å and c = 12.187 Å (Makarova et al., Acta Crystallographica B, 1996; COD 2101454). The relaxed volume is 4.1% smaller. In the measured cell, the relaxed fractional coordinates put every atom within 0.01 Å of its measured place."], "notes_on_the_results": {"notes": ["Relaxed Nd₂CuO₄: space group I4/mmm, 7 atoms in the primitive cell, 13.02 Å³ per atom, 7.58 g/cm³", "Neighbours: Nd has 8 O (4 at 2.30 and 4 at 2.64 Å) [NdO₈ cube]. Cu has 4 O at 1.94 Å [CuO₄ square]. O1 has 2 Cu at 1.94 Å (180° apart) and 4 Nd at 2.64 Å. O2 has 4 Nd at 2.30 Å. The shortest Nd–Cu distance is 3.28 Å, Nd–Nd 3.59 Å and Cu–Cu 3.88 Å.", "Formation energy: −2.861 eV per atom, from double hcp Nd (space group P6_3/mmc), fcc Cu (space group Fm-3m) and O₂ molecules.", "Magnetism: no moments. No lower state came from starting with parallel or opposed spins. Nd's 4f moment is left out, since its 4f electrons are held in the core.", "Band gap (LDA): none, so it is a metal. The density of states at the Fermi level, averaged over about 0.1 eV, is 0.10 per eV per atom."]}, "run_times": {"this_calculation": ["Our DFT code, LDA single point, 10 runs: from 2 s (7 atoms, 243 k-points, light settings) to 18 s (14 atoms, 128 k-points, spin-polarised, light settings) on 4 vCPUs (Intel Xeon), summing to 77 s.", "Our DFT code, LDA relaxation (7 atoms, 400 k-points, 6 steps): 18 s on 4 vCPUs (Intel Xeon).", "Our DFT code, LDA single point with band energies (7 atoms, 512 k-points, bands at 210 k-points): 7 s on 4 vCPUs (Intel Xeon).", "Together these used 6.8 vCPU-minutes."]}}